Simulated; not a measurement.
{"material": "amorphous Ni₅₀B₃₅W₁₅", "nominal_atomic_percent": {"B": 35.0, "Ni": 50.0, "W": 15.0}, "how_its_cells_were_made": "The learned potential PET-MAD-S 1.6 cooled 6 melts of about 100 atoms (starting temperature 3500 to 4100 K) at 96 to 110 K/ps, with its pressure corrected to DFT's, to 45% of their starting temperature, and then to 300 K in a few ps. VASP, in r²SCAN at one k-point, without spin, then relaxed each glass's atoms and volume at 0 K. So fast a quench leaves more disorder than a real glass has, and the composition may really crystallise or unmix.", "cell": "Number 4 of 6. One cell's values scatter about the glass's.", "atoms_in_the_cell": {"B": 36, "Ni": 51, "W": 15}, "structure": {"method": "A learned potential's quench, relaxed in r²SCAN by VASP.", "cubic_cell_side_angstrom": 9.961, "positions_angstrom": {"B": [[7.03, 8.98, 4.32], [4.11, 0.67, 6.87], [6.73, 4.44, 0.75], [7.31, 6.15, 6.14], [0.98, 0.21, 7.24], [0.49, 8.49, 6.75], [2.59, 7.76, 4.31], [2.95, 1.18, 2.33], [0.01, 9.31, 0.27], [4.5, 3.3, 3.93], [9.65, 7.56, 7.95], [9.44, 2.29, 8.93], [9.77, 4.3, 6.47], [7.03, 0.68, 0.38], [3.86, 0.57, 5.09], [6.65, 5.31, 7.56], [8.56, 1.77, 2.85], [1.25, 8.1, 0.79], [9.92, 3.03, 0.39], [7.72, 0.32, 6.96], [4.71, 6.14, 4.23], [2.78, 3.56, 6.6], [7.43, 4.55, 4.15], [1.81, 5.81, 2.14], [5.41, 1.53, 7.75], [6.42, 7.71, 0.09], [3.83, 0.6, 0.88], [8.97, 8.91, 4.25], [0.87, 1.87, 4.71], [7.72, 5.89, 3.02], [2.94, 4.02, 9.59], [9.58, 8.0, 1.5], [5.97, 8.77, 2.89], [0.78, 4.5, 3.11], [4.66, 8.91, 7.54], [3.4, 7.26, 7.72]], "Ni": [[2.39, 9.75, 3.75], [5.72, 7.13, 7.04], [1.46, 7.79, 2.64], [2.12, 1.65, 6.39], [1.23, 3.73, 5.26], [8.1, 0.67, 4.85], [3.55, 6.53, 2.69], [6.86, 2.45, 1.34], [9.05, 1.2, 0.74], [7.76, 4.06, 6.26], [2.72, 2.3, 0.56], [7.57, 1.62, 8.67], [8.03, 7.92, 2.81], [5.3, 1.55, 9.75], [4.58, 2.41, 5.87], [3.46, 4.46, 5.05], [1.68, 0.19, 1.13], [0.43, 0.11, 5.3], [6.59, 6.91, 4.38], [8.01, 8.89, 0.55], [4.63, 7.85, 9.23], [8.87, 5.77, 7.41], [2.9, 4.13, 2.71], [7.72, 6.26, 0.99], [1.77, 5.89, 4.23], [9.05, 2.98, 4.44], [3.57, 2.58, 8.2], [7.72, 7.32, 8.66], [1.31, 4.33, 0.91], [6.84, 1.96, 6.38], [9.21, 9.6, 8.26], [7.2, 0.35, 2.57], [2.92, 2.11, 4.09], [3.55, 0.16, 8.83], [5.95, 5.77, 9.38], [4.81, 0.42, 3.31], [5.84, 9.67, 5.96], [5.96, 3.47, 8.09], [6.41, 9.43, 8.46], [4.54, 8.24, 4.25], [4.56, 2.38, 2.13], [0.59, 7.81, 4.86], [5.56, 9.44, 0.98], [5.58, 7.21, 1.82], [3.34, 8.46, 1.18], [9.72, 9.8, 2.7], [5.69, 4.93, 5.55], [9.76, 6.18, 2.38], [1.13, 1.19, 8.94], [3.64, 6.65, 5.77], [4.75, 3.9, 0.3]], "W": [[1.1, 3.95, 8.28], [2.78, 8.98, 6.3], [6.57, 2.53, 3.94], [3.99, 5.07, 7.81], [0.03, 6.3, 9.73], [1.65, 8.46, 8.7], [8.22, 8.21, 6.18], [9.48, 2.04, 6.8], [9.21, 5.68, 4.8], [8.21, 4.11, 9.19], [1.4, 6.19, 6.93], [0.84, 2.26, 2.49], [8.7, 3.98, 2.04], [2.73, 6.24, 9.88], [5.71, 4.77, 2.65]]}}, "density": {"method": "The volume that VASP's r²SCAN gave after the learned potential's quench.", "known_error": "Against 31 measured amorphous metals it was 3% high on average, and its root-mean-square error in a change was 9%.", "g_per_cm3": 10.3}, "resistivity": {"method": "Calculated by the Kubo–Greenwood formula, in r²SCAN without spin, by our plane-wave PAW DFT code, at 500 eV on a shifted 3×3×3 mesh. The formula's delta function is broadened to a half-width of 0.1 eV at 1/e of its height. The conductivity is averaged over the axes. The structure is VASP's relaxed one, with no thermal motion, so the temperature enters only by the Fermi function. Spin–orbit coupling, localisation beyond the cell, and a real sample's impurities, voids and surfaces are left out.", "known_error": "It narrowly missed our bar on 93 measured amorphous metals with under 40% of Mn, Fe and Co. It was about 10% low on average, and the root-mean-square error of the logarithm was 26% (32% among films), against 53% for one constant. By a split made afterwards, the 71 that are based on transition metals give 21% against 28%, with 83% of clearly different pairs in the right order, where our bar is 85%. All ten that measure over 300 µΩ cm came out at 0.4 to 0.7 of that. Only one of the 93 held nitrogen, and none was a boride or phosphide of an early transition metal.", "at_300_k_microohm_cm": 171.0, "at_other_broadenings_microohm_cm": {"0.05 eV": 176.0, "0.2 eV": 168.0, "0.4 eV": 165.0}, "notes_on_the_results": {"cautions": ["Among the checked alloys that were calculated at 100 to 200 µΩ cm, one constant did as well as this method (22%), so a small difference from another such alloy may not be real."]}}, "density_of_states": {"method": "Our sums over the same levels, in r²SCAN without spin, by our plane-wave PAW DFT code, each broadened by exp(−x²/s²) with s = 0.15 eV, and counting both spins.", "known_error": "It wasn't checked against measurements. A measured Sommerfeld coefficient is larger than the bare one, by the electrons' coupling to vibrations and spins.", "at_the_fermi_level_per_ev_and_atom": 0.51}, "run_times": ["r²SCAN ground state and Kubo–Greenwood sums in our DFT code (102 atoms): 144 s on 16 vCPUs (AMD EPYC)."]}